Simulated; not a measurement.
{"material": "ZrO2 with Si on 3.12% of the cation sites and Ti on 3.12% of the cation sites, stress-free", "wanted": "its permittivity, stiffness and piezoelectric constants", "series": ["Fluorite oxides with 1 Si on cation sites and 1 Ti on cation sites, in a cell of 32 formula units, stress-free: the host changes", "ZrO2 with 1 Si on cation sites and 1 X on cation sites, in a cell of 32 formula units, stress-free: the element X changes", "ZrO2 with n Si on cation sites and n Ti on cation sites, in a cell of 32 formula units, stress-free: the number n changes"], "method": "Plane-wave PAW DFT in our DFT code, at 0 K, in a neutral periodic cell of 32 formula units, Zr30SiTiO64, with a smooth cutoff centred at 570 eV (510 in HSE06). Structures were searched with the learned potential PET-MAD, and relaxed on the forces of r²SCAN+rVV10. The cations are in one fixed quasi-random arrangement. The search for the tetragonal phase leans against forms in which Hf and Zr lose their eighth bond, so such a form can lie lower. The cell's edges are relaxed and its angles held, but for the monoclinic one. Values in r²SCAN, PBEsol, LDA and HSE06 are each relaxed again in that functional, on its own lattice. Gaps are between the last filled and the first empty level on four k-points that include Γ, after a search for lower electronic states. Optical permittivities and Born charges are by perturbation theory, on k-points that our DFT code refines. The ions' harmonic response, the stiffness and the Berry phases are by finite differences on the k-point (¼, ¼, ¼), and in HSE06 on those four points.", "definitions": "Permittivities are relative and at fixed strain, stiffnesses are at fixed field, and piezoelectric constants are the proper ones. All are those of one domain, with no part from moving walls, hopping defects or a change of phase. Axes 1, 2 and 3 are x, y and z, which lie along or near each cell's a, b and c. In the polar phase a is the long axis, and c points along the polarisation as counted from the fluorite structure. The tetragonal phase has a cell like the fluorite's, and its fourfold axis is that of its largest shift, which is usually a. d33f is along c, with the plane across it clamped. A mean is a third of the trace. The effective polar frequency is that at which one vibration with all the Born charges' strength would give the ions' part of the permittivity. The shifts are means along axis 3, for a field or a strain along it, and linearity is tested only there. Coordinations are Hoppe's effective ones.", "known_errors": ["Mean errors of r²SCAN+rVV10 against measurements at room temperature, with marks that were set beforehand: monoclinic and polar fluorites' static permittivity, 17% on 4 values (mark 25%); bulk yttria-stabilised zirconia's static permittivity, 21% on 4 values (mark 20%) and 44% on 1 change with doping, which misses; doped tetragonal and cubic films' static permittivity, 41% on 6 values (mark 25%), which misses; yttria-stabilised zirconia's optical permittivity, 9% on 1 value (mark 10%).", "For HfO2 and its alloys alone, the sizes were off by these amounts: static permittivity −31 to +145% (8 values).", "For ZrO2 and its alloys alone, the sizes were off by these amounts: static permittivity −11 to +27% (6 values); optical permittivity +9% (1 value).", "Laboratories differ by up to about half on these permittivities. Stiffnesses, piezoelectric constants, strained films and uncompensated vacancies weren't checked against measurements.", "Against denser k-meshes, in one or two doped cells, the semilocal permittivities, stiffnesses and e33 moved by 0.2% at most, and the shears' e by under 2%, but the one k-point splits tetragonal HfO2's two equal principal values by up to 6%.", "In 16 polar cells VASP, along our DFT code's patterns of shifts, differed on average by 2.9% in the ions' part of ε33, 3.7% in e33 and 0.6% in C33.", "In 3 doped hafnias, the standard deviation between two or three quasi-random arrangements was 0 to 2% in the monoclinic phase's mean static permittivity, 1 to 5% in the polar one's, 18 to 39% in the tetragonal one's and 7 to 43% in e33.", "In 5 doped zirconias, the standard deviation between two or three quasi-random arrangements was 0 to 1% in the monoclinic phase's mean static permittivity, 1 to 10% in the polar one's, 2 to 7% in the tetragonal one's and 3 to 32% in e33."], "doubts": ["Some of these results are doubtful; see the notes after them."], "phases": {"polar orthorhombic (Pca2₁)": {"mean_static_permittivity": {"r²SCAN+rVV10": 43.2, "r²SCAN": 39.9, "PBEsol": 36.8, "LDA": 42.7, "HSE06": 35.0}, "static_permittivity_11_22_33": {"r²SCAN+rVV10": [20.1, 35.0, 74.6], "r²SCAN": [20.2, 36.7, 62.9], "PBEsol": [21.6, 35.4, 53.3], "LDA": [20.9, 33.8, 73.5], "HSE06": [20.0, 34.5, 50.5]}, "mean_optical_permittivity": {"r²SCAN+rVV10": 5.02, "r²SCAN": 5.0, "PBEsol": 5.49, "LDA": 5.48, "HSE06": 4.65}, "e33_C_per_m2": {"r²SCAN+rVV10": -2.39, "r²SCAN": -1.82, "PBEsol": -2.16, "LDA": -3.49, "HSE06": -1.67}, "e31_C_per_m2": {"r²SCAN+rVV10": 0.1, "r²SCAN": -0.87, "PBEsol": -1.18, "LDA": -0.11, "HSE06": -1.48}, "e32_C_per_m2": {"r²SCAN+rVV10": -2.69, "r²SCAN": -2.16, "PBEsol": -2.47, "LDA": -3.6, "HSE06": -1.87}, "e15_C_per_m2": {"r²SCAN+rVV10": -0.1, "r²SCAN": -0.17, "PBEsol": -0.15, "LDA": -0.04, "HSE06": -0.23}, "e24_C_per_m2": {"r²SCAN+rVV10": 1.33, "r²SCAN": 1.29, "PBEsol": 1.19, "LDA": 1.27, "HSE06": 1.07}, "d33_pm_per_V": {"r²SCAN+rVV10": -5.0, "r²SCAN": -2.9, "PBEsol": -3.7, "LDA": -8.2, "HSE06": -2.3}, "d31_pm_per_V": {"r²SCAN+rVV10": 5.2, "r²SCAN": -0.4, "PBEsol": -0.8, "LDA": 6.4, "HSE06": -3.8}, "d32_pm_per_V": {"r²SCAN+rVV10": -6.9, "r²SCAN": -4.5, "PBEsol": -5.1, "LDA": -9.2, "HSE06": -3.0}, "d15_pm_per_V": {"r²SCAN+rVV10": -2.3, "r²SCAN": -4.5, "PBEsol": -3.4, "LDA": -0.9, "HSE06": -6.4}, "d24_pm_per_V": {"r²SCAN+rVV10": 19.8, "r²SCAN": 19.6, "PBEsol": 17.8, "LDA": 18.4, "HSE06": 15.3}, "d33f_pm_per_V": {"r²SCAN+rVV10": -5.95, "r²SCAN": -4.59, "PBEsol": -5.62, "LDA": -8.86, "HSE06": -4.17}, "C11_C22_C33_GPa": {"r²SCAN+rVV10": [287, 403, 407], "r²SCAN": [268, 399, 402], "PBEsol": [287, 380, 384], "LDA": [308, 394, 398], "HSE06": [259, 409, 408]}, "C23_C13_C12_GPa": {"r²SCAN+rVV10": [144, 112, 125], "r²SCAN": [143, 99, 115], "PBEsol": [135, 109, 119], "LDA": [136, 127, 132], "HSE06": [144, 89, 111]}, "C44_C55_C66_GPa": {"r²SCAN+rVV10": [68, 45, 70], "r²SCAN": [67, 38, 65], "PBEsol": [67, 46, 75], "LDA": [69, 51, 79], "HSE06": [72, 36, 69]}, "Hill_bulk_and_shear_moduli_GPa": {"r²SCAN+rVV10": [203, 78], "r²SCAN": [193, 75], "PBEsol": [195, 79], "LDA": [207, 82], "HSE06": [189, 76]}, "gap_eV": {"r²SCAN+rVV10": 3.63, "r²SCAN": 3.66, "PBEsol": 3.16, "LDA": 3.13, "HSE06": 5.0}, "lattice_constants_A": {"r²SCAN+rVV10": [5.279, 5.062, 5.074], "r²SCAN": [5.302, 5.072, 5.085], "PBEsol": [5.263, 5.05, 5.061], "LDA": [5.204, 5.016, 5.026], "HSE06": [5.289, 5.054, 5.069]}, "what_explains_them_in_r²SCAN+rVV10": {"volume_per_cation_site_A3": 33.9, "density_g_per_cm3": 5.873, "by_element": {"Si": {"coordination": 4.0, "bond_A": 1.678, "bader_charge_e": 3.3, "mean_born_charge_e": 3.95, "shift_against_O_pm_per_MV_per_cm": 2.46, "shift_against_O_pm_per_percent_of_strain": -0.88}, "Zr": {"coordination": 6.4, "bond_A": 2.132, "bader_charge_e": 2.69, "mean_born_charge_e": 5.4, "shift_against_O_pm_per_MV_per_cm": 11.71, "shift_against_O_pm_per_percent_of_strain": -1.57}, "Ti": {"coordination": 5.4, "bond_A": 1.964, "bader_charge_e": 2.36, "mean_born_charge_e": 5.38, "shift_against_O_pm_per_MV_per_cm": 7.13, "shift_against_O_pm_per_percent_of_strain": -1.3}, "O": {"coordination": 3.1, "bond_A": 2.095, "bader_charge_e": -1.35, "mean_born_charge_e": -2.68}}, "largest_shear_stress_that_the_held_shape_leaves_GPa": 0.5, "anions'_mean_polar_shift_A": 0.175, "effective_polar_frequency_per_cm": 223, "ions'_part_of_the_permittivity_33": {"linear": 69.5, "between fields of ±1 MV/cm": 236.6}, "with_the_ions_clamped": {"e33_C_per_m2": 0.5, "C33_GPa": 453}, "ions'_part_of_e33_C_per_m2": {"linear": -2.89, "between strains of ±0.5%": -2.87}}}, "tetragonal (P4₂/nmc)": {"mean_static_permittivity": {"r²SCAN+rVV10": 44.4, "r²SCAN": 49.4, "PBEsol": 48.0, "LDA": 38.0, "HSE06": 47.9}, "static_permittivity's_principal_values": {"r²SCAN+rVV10": [19.6, 53.3, 60.4], "r²SCAN": [19.5, 61.3, 67.4], "PBEsol": [21.1, 55.3, 67.5], "LDA": [23.8, 43.0, 47.3], "HSE06": [19.7, 58.3, 65.6]}, "mean_optical_permittivity": {"r²SCAN+rVV10": 5.07, "r²SCAN": 5.04, "PBEsol": 5.54, "LDA": 5.58, "HSE06": 4.7}, "Hill_bulk_and_shear_moduli_GPa": {"r²SCAN+rVV10": [185, 51]}, "gap_eV": {"r²SCAN+rVV10": 3.77, "r²SCAN": 3.79, "PBEsol": 3.34, "LDA": 3.25, "HSE06": 5.16}, "lattice_constants_A": {"r²SCAN+rVV10": [5.209, 5.071, 5.068], "r²SCAN": [5.235, 5.082, 5.078], "PBEsol": [5.188, 5.06, 5.057], "LDA": [5.093, 5.018, 5.03], "HSE06": [5.215, 5.066, 5.062]}, "share_of_Hf_and_Zr_with_eight_bonds_of_those_that_vacancies_allow": {"r²SCAN+rVV10": 0.9, "r²SCAN": 0.87, "PBEsol": 0.9, "LDA": 1.0, "HSE06": 0.83}, "what_explains_them_in_r²SCAN+rVV10": {"volume_per_cation_site_A3": 33.47, "density_g_per_cm3": 5.949, "by_element": {"Si": {"coordination": 4.0, "bond_A": 1.673, "bader_charge_e": 3.3, "mean_born_charge_e": 3.88, "shift_against_O_pm_per_MV_per_cm": 0.05}, "Zr": {"coordination": 6.5, "bond_A": 2.142, "bader_charge_e": 2.7, "mean_born_charge_e": 5.43, "shift_against_O_pm_per_MV_per_cm": 2.21}, "Ti": {"coordination": 4.7, "bond_A": 1.923, "bader_charge_e": 2.34, "mean_born_charge_e": 5.21, "shift_against_O_pm_per_MV_per_cm": 2.18}, "O": {"coordination": 3.1, "bond_A": 2.104, "bader_charge_e": -1.35, "mean_born_charge_e": -2.69}}, "largest_shear_stress_that_the_held_shape_leaves_GPa": 1.0, "anions'_mean_tetragonal_shift_along_a_b_c_A": [0.29, 0.02, 0.07], "effective_polar_frequency_per_cm": 221, "ions'_part_of_the_permittivity_33": {"linear": 52.7, "between fields of ±1 MV/cm": 52.6}}}, "monoclinic (P2₁/c)": {"mean_static_permittivity": {"r²SCAN+rVV10": 20.1, "r²SCAN": 20.5, "PBEsol": 20.9, "LDA": 19.7, "HSE06": 19.7}, "static_permittivity's_principal_values": {"r²SCAN+rVV10": [16.4, 20.6, 23.2], "r²SCAN": [16.8, 21.1, 23.5], "PBEsol": [17.1, 21.4, 24.2], "LDA": [16.2, 20.3, 22.5], "HSE06": [16.6, 20.3, 22.3]}, "mean_optical_permittivity": {"r²SCAN+rVV10": 4.86, "r²SCAN": 4.83, "PBEsol": 5.29, "LDA": 5.29, "HSE06": 4.49}, "Hill_bulk_and_shear_moduli_GPa": {"r²SCAN+rVV10": [197, 83]}, "gap_eV": {"r²SCAN+rVV10": 3.5, "r²SCAN": 3.52, "PBEsol": 3.09, "LDA": 3.1, "HSE06": 4.89}, "lattice_constants_A": {"r²SCAN+rVV10": [5.335, 5.147, 5.172], "r²SCAN": [5.356, 5.164, 5.176], "PBEsol": [5.314, 5.135, 5.171], "LDA": [5.261, 5.091, 5.142], "HSE06": [5.342, 5.156, 5.154]}, "what_explains_them_in_r²SCAN+rVV10": {"angles_deg": [90.0, 90.0, 99.7], "volume_per_cation_site_A3": 35.0, "density_g_per_cm3": 5.689, "by_element": {"Si": {"coordination": 4.0, "bond_A": 1.668, "bader_charge_e": 3.29, "mean_born_charge_e": 3.9, "shift_against_O_pm_per_MV_per_cm": 0.24}, "Zr": {"coordination": 6.6, "bond_A": 2.136, "bader_charge_e": 2.68, "mean_born_charge_e": 5.3, "shift_against_O_pm_per_MV_per_cm": 0.59}, "Ti": {"coordination": 5.0, "bond_A": 1.966, "bader_charge_e": 2.34, "mean_born_charge_e": 5.2, "shift_against_O_pm_per_MV_per_cm": 1.3}, "O": {"coordination": 3.2, "bond_A": 2.103, "bader_charge_e": -1.35, "mean_born_charge_e": -2.63}}, "largest_shear_stress_that_the_held_shape_leaves_GPa": 1.1, "effective_polar_frequency_per_cm": 346, "ions'_part_of_the_permittivity_33": {"linear": 16.2, "between fields of ±1 MV/cm": 16.3}}}}, "changes": {"from": "ZrO2, stress-free", "the polar phase's mean static permittivity": {"r²SCAN+rVV10": 18.2, "r²SCAN": 14.1, "PBEsol": 10.4, "LDA": 18.2, "HSE06": 10.2, "methods_agree_on_the_sign": "yes"}, "the polar phase's e33, in C/m²": {"r²SCAN+rVV10": -0.73, "r²SCAN": -0.34, "PBEsol": -0.6, "LDA": -1.71, "HSE06": -0.26, "methods_agree_on_the_sign": "yes"}, "the polar phase's d33 with its plane clamped, in pm/V": {"r²SCAN+rVV10": -1.52, "r²SCAN": -0.69, "PBEsol": -1.33, "LDA": -4.1, "HSE06": -0.61, "methods_agree_on_the_sign": "yes"}, "the tetragonal phase's mean static permittivity": {"r²SCAN+rVV10": -4.3, "r²SCAN": -7.4, "PBEsol": -3.5, "LDA": -2.2, "HSE06": -4.4, "methods_agree_on_the_sign": "yes"}, "the monoclinic phase's mean static permittivity": {"r²SCAN+rVV10": 0.3, "r²SCAN": 0.4, "PBEsol": 0.3, "LDA": 0.2, "HSE06": 0.5, "methods_agree_on_the_sign": "too close to tell"}}, "r²SCAN+rVV10_structure_of_the_polar_phase": {"cell_A": [[10.558, 0.0, 0.0], [0.0, 10.124, 0.0], [0.0, 0.0, 10.148]], "fractional_positions": {"Si": "0.0005 0.0017 0.9933", "Zr": "0.9885 0.9917 0.5043; 0.0096 0.7607 0.7565; 0.0144 0.7639 0.2424; 0.9890 0.4978 0.9931; 0.9930 0.4958 0.4953; 0.0014 0.2467 0.7500; 0.9981 0.2442 0.2391; 0.7578 0.9876 0.7579; 0.7620 0.0045 0.2482; 0.7297 0.7456 0.9880; 0.7378 0.7592 0.4947; 0.7693 0.4974 0.2521; 0.7361 0.2616 0.0040; 0.7427 0.2608 0.5125; 0.4968 0.9973 0.9984; 0.4931 0.9970 0.5008; 0.5041 0.7481 0.7430; 0.5145 0.7533 0.2510; 0.4813 0.4868 0.0062; 0.4844 0.4946 0.5024; 0.5104 0.2591 0.7551; 0.5179 0.2594 0.2611; 0.2648 0.9981 0.7505; 0.2687 0.9939 0.2519; 0.2437 0.7542 0.0037; 0.2340 0.7582 0.5025; 0.2557 0.4920 0.7519; 0.2567 0.4866 0.2522; 0.2361 0.2479 0.9991; 0.2326 0.2541 0.4975", "Ti": "0.7754 0.5002 0.7383", "O": "0.8495 0.8414 0.8594; 0.8874 0.8602 0.6164; 0.8595 0.8602 0.3585; 0.9234 0.9086 0.1037; 0.9226 0.5922 0.8241; 0.8177 0.5951 0.5826; 0.9275 0.6036 0.3348; 0.8313 0.6172 0.0901; 0.8470 0.3592 0.8625; 0.8960 0.3675 0.6208; 0.8590 0.3593 0.3708; 0.8928 0.3793 0.1187; 0.9226 0.0878 0.8771; 0.8386 0.1173 0.6254; 0.9182 0.1055 0.3602; 0.8329 0.1484 0.1336; 0.6009 0.8733 0.8692; 0.6423 0.8923 0.6210; 0.6095 0.8892 0.3713; 0.6589 0.8862 0.1172; 0.6748 0.6276 0.8196; 0.5693 0.6595 0.5705; 0.6768 0.6530 0.3290; 0.5713 0.6489 0.0769; 0.5957 0.3712 0.8924; 0.6479 0.3940 0.6424; 0.6136 0.3897 0.3882; 0.6399 0.3911 0.1347; 0.6668 0.1299 0.8615; 0.5815 0.1517 0.5979; 0.6704 0.1450 0.3590; 0.5829 0.1420 0.1061; 0.3530 0.8606 0.8705; 0.3903 0.8643 0.6224; 0.3619 0.8567 0.3738; 0.4069 0.8607 0.1195; 0.4207 0.5959 0.8363; 0.3230 0.6020 0.5884; 0.4260 0.5921 0.3294; 0.3191 0.5910 0.0854; 0.3498 0.3614 0.8777; 0.3905 0.3628 0.6292; 0.3592 0.3604 0.3791; 0.3891 0.3517 0.1296; 0.4218 0.1017 0.8380; 0.3271 0.0997 0.5830; 0.4246 0.1010 0.3380; 0.3272 0.0921 0.0805; 0.0950 0.9020 0.9025; 0.1380 0.8871 0.6388; 0.1092 0.8890 0.3835; 0.1659 0.8636 0.1467; 0.1689 0.6557 0.8357; 0.0703 0.6539 0.5874; 0.1731 0.6471 0.3389; 0.0751 0.6482 0.0829; 0.1009 0.3861 0.8689; 0.1404 0.3882 0.6204; 0.1060 0.3843 0.3689; 0.1378 0.3740 0.1210; 0.1710 0.1541 0.8276; 0.0777 0.1471 0.5878; 0.1699 0.1495 0.3281; 0.0747 0.1205 0.0766"}}, "notes_on_the_results": {"doubts": ["In every method the polar cell lies 32 to 40% of the way from the pure phase to the tetragonal phase, so its piezoelectric constants can be far from an undistorted one's.", "The polar phase's ions don't respond linearly to fields of ±1 MV/cm in r²SCAN+rVV10, so its linear values may hold only for much smaller ones.", "The methods disagree widely on the polar phase's e33, in C/m²: from -3.49 to -1.67."]}, "run_times": ["one phase's search with PET-MAD, and its r²SCAN+rVV10 relaxations in our DFT code, 6 runs (96 atoms): 138 to 1,198 s each on 8 vCPUs (AMD EPYC, Intel Xeon).", "r²SCAN+rVV10 relaxations and responses to fields and strains, for 3 phases, in our DFT code (96 atoms): 3,577 s on 16 vCPUs (Intel Xeon).", "the phases relaxed again in r²SCAN, in our DFT code, with steps from PET-MAD (96 atoms): 129 s on 8 vCPUs (AMD EPYC).", "r²SCAN relaxations and responses to fields and strains, for 3 phases, in our DFT code (96 atoms): 2,677 s on 16 vCPUs (AMD EPYC).", "the phases relaxed again in PBEsol, in our DFT code, with steps from PET-MAD (96 atoms): 110 s on 8 vCPUs (AMD EPYC).", "PBEsol relaxations and responses to fields and strains, for 3 phases, in our DFT code (96 atoms): 1,185 s on 16 vCPUs (AMD EPYC).", "the phases relaxed again in LDA, in our DFT code, with steps from PET-MAD (96 atoms): 636 s on 8 vCPUs (Intel Xeon).", "LDA relaxations and responses to fields and strains, for 3 phases, in our DFT code (96 atoms): 909 s on 16 vCPUs (AMD EPYC).", "HSE06 relaxations and responses to fields and strains, for 3 phases, in our DFT code (96 atoms): 350 s on one H100."]}